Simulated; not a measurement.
{"formula": "Hf3Zr3ZnBi2", "space_group": "P-62m", "property": "electric field gradients and quadrupole couplings", "method": {"name": "r²SCAN", "program": "dft", "known_error": "In our tests on 74 crystals, 83 quadrupole couplings of various elements lay typically 10% from the measured ones, and within 25% four times in five, though small ones can be far off."}, "notes": ["The gradients are for atoms at rest. Vzz is the tensor's principal value of largest size. A coupling is the size of eQVzz/h, for the isotope's tabulated quadrupole moment Q (Stone, IAEA, INDC(NDS)-0833, 2021, and for Bi arXiv:2503.19488). The gradients are calculated with harder PAW data than usual, which can change the gradients at elements other than Bi by about a tenth.", "Spin–orbit coupling is left out, which can move the gradients at and beside Hf and Bi. In our tests it moved some heavy elements' by next to nothing, and Bi's in Bi₂Se₃ by over half."], "caution": "Some of these results are doubtful; see the notes after them.", "values": {"sites": {"Hf": {"Vzz_1e21_V_per_m2": 5.03, "asymmetry": 0.21, "isotope": "177Hf", "quadrupole_coupling_size_MHz": 410, "highest_NQR_line_MHz": 87.4}, "Zr": {"Vzz_1e21_V_per_m2": -7.72, "asymmetry": 0.56, "isotope": "91Zr", "quadrupole_coupling_size_MHz": 32.8, "highest_NQR_line_MHz": 9.35}, "Zn": {"Vzz_1e21_V_per_m2": -4.85, "asymmetry": 0.0, "isotope": "67Zn", "quadrupole_coupling_size_MHz": 14.3, "highest_NQR_line_MHz": 4.29}, "Bi": {"Vzz_1e21_V_per_m2": 5.89, "asymmetry": 0.0, "Vzz_axis": "along c", "isotope": "209Bi", "quadrupole_coupling_size_MHz": 60.1, "highest_NQR_line_MHz": 10.0}}}, "structure": {"cell": {"a": 7.698, "c": 3.905}, "sites": [["Hf", "3f", 0.2352, 0, 0], ["Zr", "3g", 0.6038, 0, 0.5], ["Zn", "1b", 0, 0, 0.5], ["Bi", "2c", "1/3", "2/3", 0]], "relaxed_in": "r²SCAN", "starting_structure": "a calculated one from the Open Quantum Materials Database"}, "ground_state": {"method": "r²SCAN", "program": "dft", "energy_above_hull_meV_per_atom": 0, "magnetic_order": "none"}, "notes_on_the_results": {"notes": ["By Löwdin's projections, Bi's p orbital along the axis of Vzz holds 1.22 electrons, and the two across it 1.26 each on average. These counts move charge from anions to cations, so they compare only between sites with like neighbours, and to about 0.03 electron. In our tests an imbalance of under 0.2 electron followed the gradient poorly.", "At Hf, Zr and Zn, a coarser mesh of k-points may change the gradient by up to a quarter, or by 0.04 × 10²¹ V/m² where it is small."]}, "run_times": {"this_property": ["r²SCAN single point with electric field gradients (9 atoms, 2,541 k-points, 800 eV cutoff): 69 s on 16 vCPUs (AMD EPYC).", "r²SCAN single point with electric field gradients (9 atoms, 1,296 k-points, 800 eV cutoff): 2.6 min on 4 vCPUs (AMD EPYC).", "r²SCAN single point (9 atoms, 637 k-points): 41 s on 4 vCPUs (AMD EPYC).", "Together these used 32 vCPU-minutes."]}}